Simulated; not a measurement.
{"formula": "CsKTl2Cl8", "space_group": "I-4", "property": "relaxed structure and formation energy", "method": {"name": "r²SCAN+rVV10", "program": "our DFT code"}, "notes": ["A learned potential took the relaxation's first steps, and DFT finished it. No distortion of lower symmetry was looked for, except any that an order of spins or orbitals brings, so the crystal may be unstable against one.", "The values with spin–orbit coupling rest on a further run, with no atom moved. All the others leave it out. In our tests on six compounds, our DFT code and VASP differed by 0.01 eV per atom on average in the coupling's effect on the formation energy.", "The hull is built from a list of measured and predicted phases of these elements, in the same method. Most of those were relaxed by a learned potential and then loosely by DFT, which in a few left the potential's cell as it was.", "Without spin–orbit coupling, which lowers free atoms of Tl, Pb, Bi and Po, the cohesive energy is too high.", "A label such as Tl1 counts that element's sites, in the structure's order.", "The formation energy is relative to bcc Cs, bcc K, hcp Tl and Cl₂ molecules.", "Our list of phases has no other structure of this formula, so none was compared.", "The gap of a halide in r²SCAN+rVV10 is typically 25 to 35% too narrow, by our tests."], "structure": {"cell": {"a": 7.12, "c": 15.314}, "sites": [["Cs", "2a", 0, 0, 0], ["K", "2c", 0, 0.5, 0.25], ["Tl", "2b", 0, 0, 0.5], ["Tl", "2d", 0, 0.5, 0.75], ["Cl", "8g", 0.1553, 0.2374, 0.4084], ["Cl", "8g", 0.1797, 0.733, 0.8337]], "relaxed_in": "r²SCAN+rVV10", "before_relaxation": {"source": "a calculated one from the Alexandria database", "space_group": "I-4", "cell": {"a": 7.263, "c": 16.444}, "sites": [["Cs", "2a", 0, 0, 0], ["K", "2c", 0, 0.5, 0.25], ["Tl", "2b", 0, 0, 0.5], ["Tl", "2d", 0, 0.5, 0.75], ["Cl", "8g", 0.1417, 0.2423, 0.4142], ["Cl", "8g", 0.1637, 0.74, 0.8292]]}}, "values": {"formation_energy_eV_per_atom": -1.425, "energy_above_hull_meV_per_atom": 32, "cohesive_energy_eV_per_atom": 2.83, "band_gap_eV": 2.86, "gap_is_direct": true, "least_direct_gap_eV": 2.86, "density_g_per_cm3": 3.7, "volume_Å3_per_atom": 32.35, "magnetic_order": "none", "formation_energy_with_spin_orbit_eV_per_atom": -1.415, "band_gap_with_spin_orbit_eV": 2.85, "least_direct_gap_with_spin_orbit_eV": 2.85, "dimensions_of_bonding": 3, "is_polar": false, "nearest_neighbours_Å": {"Tl–Cl": 2.46, "K–Cl": 3.23, "Cs–Cl": 3.39}, "neighbours": {"Cs": "8 Cl (4 at 3.39 and 4 at 3.43 Å) [CsCl₈ triangular dodecahedron]", "K": "8 Cl (4 at 3.23 and 4 at 3.26 Å) [KCl₈ triangular dodecahedron]", "Tl1": "4 Cl at 2.46 Å [TlCl₄ tetrahedron]", "Tl2": "4 Cl at 2.46 Å [TlCl₄ tetrahedron, angles 106 to 117°]", "Cl1": "1 Tl at 2.46 Å, 1 K at 3.26 Å and 1 Cs at 3.39 Å", "Cl2": "1 Tl at 2.46 Å, 1 K at 3.23 Å and 1 Cs at 3.43 Å"}, "lowest_mixture_of_other_formulas": [{"formula": "KTlCl4", "space_group": "I4_1/a", "share_of_atoms": 0.5, "formation_energy_eV_per_atom": -1.424, "structure_is_from": "the Materials Project"}, {"formula": "Cs3Tl2Cl9", "space_group": "R-3c", "share_of_atoms": 0.389, "formation_energy_eV_per_atom": -1.647, "structure_is_from": "the Materials Project"}, {"formula": "TlCl3", "space_group": "C2/m", "share_of_atoms": 0.111, "formation_energy_eV_per_atom": -0.939, "structure_is_from": "the Materials Project"}], "energy_above_that_mixture_meV_per_atom": 32}, "notes_on_the_results": {"notes": ["No moments survive from a start with parallel spins.", "The band gap is direct, at Γ."], "on_the_method": {"known_error": "On compounds with a large volume per atom in our tests, it missed measured formation enthalpies by 0.06 eV per atom and volumes by 1.7% on average. Its competing phases and elements may have used any of our builds. Put on one zero, their energies agreed within 0.13 meV per atom in nine of ten, but about one magnetic run in fifty ended in another state."}}, "run_times": {"relaxation_and_ground_state": ["The learned potential PET-MAD, first guess at the structure, which DFT may not use (12 atoms): 20 s on 4 vCPUs (AMD EPYC).", "Our DFT code, r²SCAN+rVV10 single point, 3 runs (12 atoms): from 8 s (16 k-points) to 16 s (128 k-points) on 4 vCPUs (AMD EPYC), summing to 35 s.", "Our DFT code, r²SCAN+rVV10 relaxation (12 atoms, 32 k-points, 5 steps): 6 s on 16 vCPUs (AMD EPYC).", "Our DFT code, r²SCAN+rVV10 single point with band energies, 2 runs (12 atoms, 32 k-points): 6 s (bands at 3 k-points) and 15 s (bands at 24 k-points) on 4 vCPUs (AMD EPYC).", "Our DFT code, r²SCAN+rVV10+SOC single point with band energies (12 atoms, 16 k-points, bands at 7 k-points): 5 s on 16 vCPUs (AMD EPYC).", "Together these used 8.0 vCPU-minutes."]}}